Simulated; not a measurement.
{"title": "A matched pair for the selective deposition of HfO₂: HfCl₄, with benzotriazole as the inhibitor, on Cu(111) and on SiO₂", "precursor": "HfCl₄ [hafnium tetrachloride]", "inhibitor": "benzotriazole", "co-reactant": "H₂O [water]", "series": ["Selective deposition: HfCl₄ [hafnium tetrachloride], after each inhibitor, on two surfaces. The first is bare Cu(111), and the second is amorphous SiO₂ with 4.1 OH per nm²"], "method": "Plane-wave PAW DFT, on periodic slabs. Learned potentials quenched any glass and proposed the poses and paths, and r²SCAN+rVV10 refined the lowest, so it gives the structures, bond lengths and charges. The other functionals' energies are single points on those structures, with hybrids only where the slab has a gap. A lower pose or path may exist, and only a few sorts of first reaction were searched. On a layer those were up to three sorts at what is left of the surface, and one attack on the inhibitor.", "known_errors": "Such calculations failed our test of whether they predict a measured selectivity. A kinetic rule, which we fixed beforehand, turned their energies into a call of growth on one surface, on the other, or with no selectivity. It was right for 22 of 50 published cases (44%), where always saying “no selectivity” is right for 25. Of the 25 selective cases it got 6 and had 3 backwards, and it called 9 of the other 25 selective. Where all the functionals agreed it was right for 19 of 38. On 24 further cases it got 11, as does that same guess. This tests the slabs, the energies and that rule together, and says nothing of any one energy's accuracy. The simpler comparisons of rates that are given here weren't tested themselves, and neither they nor the methods' agreement should be read as a forecast of whether or where a film grows. Each surface is one small, ideal patch, which is taken to stay as it is. A rate is that of the most reactive site that was found, however scarce, so a face with few such sites can seem as reactive as one with many. Steps, grain boundaries, dirt, later reactions, the precursor's decomposition in the gas and the growth of nuclei are left out, so a ratio of first steps' rates isn't a film's selectivity. This method's transition states missed our check against measurements: r²SCAN+rVV10 put 18 of 19, mostly of small molecules on silicon and metals, lower against the gas than experiments do, and was off by 0.38 eV on average (76% of their mean size, or 3.7 decades in a rate at 250 °C), and rev-vdW-DF2 by 0.30 eV (59%). A second check judged r²SCAN+rVV10's mean errors by pass marks that we fixed beforehand. Its measurements are mostly of small molecules, and its desorptions mostly of weakly bound ones, near 200 K. The 55 free-energy barriers to desorption from metals were 22% off, mostly too high, which passes, but is no better than guessing one value for all (rev-vdW-DF2 was 30% off, mostly too low, and misses). Without Au and Ag r²SCAN+rVV10's error is 32%, which would miss. The 31 on bare oxides and graphite were 18% off, which passes (rev-vdW-DF2 was 29% off, and misses). The 20 prefactors of desorption were 1.5 decades off, mostly too high, which only just passes, but is no better than guessing one value for all. The 16 free-energy barriers to a first reaction on metals were 26% off, mostly too low, which misses (rev-vdW-DF2 was 26% off, mostly too low, and misses). The 14 free-energy barriers to a layer's decomposition on metals were 51% off, mostly too high, which misses, and is no better than guessing one value for all (rev-vdW-DF2 was 50% off, and misses). The worst was four times too high, in a perfect layer that left its fragments no free site, and 3 more layers gave no value. The 10 chances that a precursor reacts at a collision were 4.2 decades off, too high in 8, which misses, and is no better than guessing one value for all (rev-vdW-DF2 was 4.0 decades off, too high in 8, and misses). About half of those references are our estimates from the dose that saturates a face, whereas the calculation is for its best site. The 12 chances that H₂ or CH₄ reacts at a collision with a metal were 1.6 decades off, too high in 12, which passes (rev-vdW-DF2 was 1.0 decades off, too high in 10, and passes). The 43 full layers' densities were 27% off, which misses. On metals the outcome was right for 42 of 43 molecules that react on heating, and 18 of 27 that leave whole, which misses. Another 5 of its slowest cases hadn't ended. No rate was checked for a precursor of Mo, Ru or Hf, on a native oxide, or for any precursor on a layer. The SiO₂ slab isn't in its lowest form. The values here count from the slab as it was prepared, unless they say otherwise.", "definitions": "Energies are electronic ones, in eV, with no zero-point term. A binding energy, a top and a reaction energy count from the surface and the molecule apart, and are negative where they lie lower. A reaction's top is its highest saddle, or what stands in for one, and its products may lie higher still. Its barrier is that top above the whole molecule's bound state, as it's given. No barrier was searched between that state and the gas or a path's start, so the desorption barrier is taken as the binding's size. A reaction's values are those of the site where its path was followed, and its product may lie lower at another. A table of the fastest reaction's rates takes each method's own fastest at each temperature. But on a layer each reaction's way in from the gas was followed too, and gives the top where it's the harder step. A layer's loss counts from the intact layer, with any co-reactant apart. It's that of one of the better-held molecules, so a weaker one may go sooner, and the last ones later. A method that has no value for it is given r²SCAN+rVV10's in the fates. Those and the uptakes are a freshly dosed layer's, before any co-reactant. A star marks what is bound to the surface, and ·H a molecule or ligand that has taken up a hydrogen.", "rates": {"about": "Rates are by transition-state theory, from each named method's energies on r²SCAN+rVV10's structures, with a value for each temperature. The spread is the range of the methods' logarithms. rev-vdW-DF2 and optB88-vdW are close kin, so their agreement shows little. Gases are ideal, with their translation, rigid rotation, symmetry number and spin. Calculated vibrations are r²SCAN+rVV10's harmonic ones, of the whole molecule and of the surface's light atoms that it engages. A small imaginary one counts as real, and any under 50 cm⁻¹ is raised to that. Vibrations from the clean face are r²SCAN+rVV10's harmonic ones for the same sort of state without the inhibitor, so they leave out any entropy that crowding takes. Estimated vibrations come from a rule of ours, which turns a gas's rigid motions into soft vibrations and is fitted to calculated ones, so their prefactors are only typical ones. On 919 calculated states, most of them outside that fit, it misses the free energy's thermal part by 12% on average (about 13-fold in a rate at 280 °C), and by far more with bulky ligands, so it's shifted to match a like calculated state where there is one. Every site is taken to cover 0.2 nm², to match the calculated one, to ignore its neighbours and to trap each molecule that strikes it while it's empty. Desorption follows from that by detailed balance. “At once” marks a constant over kT/h, about 10¹³ s⁻¹, where this theory fails and no spread is given. A reaction's rate is how fast an unreacted site is converted for good, if that were its only reaction. A product can fall back until its by-product leaves, or until a further step uses it up, which is assumed to take a second. Only the time that a site spends unreacted is counted, so a rate can exceed that step's. A layer's group that leaves as a molecule counts as lost only once it's in the gas. An H atom that splits off an arriving molecule on a metal is assumed not to return. The rate includes the wait for a molecule, so it can't exceed the collisions, and methods that all reach that limit may still differ on the barrier. Tunnelling, other conformers and a weakly bound molecule's free gliding are left out, so the spread isn't the whole error. These are single steps on an ideal face, and not rates of growth.", "celsius": [150, 250, 350], "pressures_Pa": {"precursor": 10, "inhibitor": 100, "co-reactant": 100}}, "surfaces": {"Cu(111)": {"is": "bare Cu(111)", "work_function_eV": {"r²SCAN+rVV10": 4.93}}, "SiO₂": {"is": "amorphous SiO₂ with 4.1 OH per nm²", "note": "This is one patch of 1.5 nm² of one glass, whose sites differ from each other and from other patches'. It has strained small rings, and hollows about 5 Å deep.", "slab's_band_edges_from_the_vacuum_eV": {"r²SCAN+rVV10": {"highest_filled": -8.15, "lowest_empty": -1.93}, "HSE06-D3(BJ)": {"highest_filled": -9.09, "lowest_empty": -1.75}}}}, "precursor_on_the_clean_surfaces": {"Cu(111)": {"cell": "0.88 nm², 64 atoms before the gas, 4×4 k-points and 510 eV", "whole_molecule": {"held_by": "4 bonds between its Hf and the face's Cu and 3 bonds between its Cl and the face's Cu", "shortest_distances_Å": {"its Hf to the face's Cu": 2.51, "its Cl to the face's Cu": 2.43}, "its_most_stretched_bond": "Hf–Cl, by 8%", "bader_charge_of_the_bound_molecule_e": -0.3, "binding_energy_eV": {"r²SCAN+rVV10": -1.24, "rev-vdW-DF2": -0.72, "optB88-vdW": -0.78, "spread": "0.52 eV (42%)"}, "vibrations": "calculated", "desorption": {"log10_prefactor_per_second_at_250_C": 16.5, "log10_rate_constant_per_second": {"r²SCAN+rVV10": [3.0, 5.6, 7.4], "rev-vdW-DF2": [9.2, 10.6, 11.6], "optB88-vdW": [8.5, 10.1, 11.1], "spread": [6.2, 5.0, 4.2]}}}, "fastest_reaction_by_r²SCAN+rVV10_at_250_C": {"equation": "HfCl₄ → HfCl₃* + Cl*", "doubts": ["Some of these results are doubtful; see the notes after them."], "sort": "scission of its Hf–Cl bond", "lengths_at_its_top_Å": {"Hf–Cl, parting": 2.95}, "bader_charge_of_the_gas's_atoms_at_its_end_e": -0.21, "reaction_energy_eV": {"r²SCAN+rVV10": -1.19, "rev-vdW-DF2": -0.71, "optB88-vdW": -0.77, "spread": "0.48 eV (40%)"}, "vibrations": "calculated", "log10_prefactor_per_second_at_250_C": 12.8, "notes_on_the_results": {"doubts": ["By r²SCAN+rVV10 at 250 °C its product mostly falls back, so its rate rests on the assumed further step, and would be higher if that is quicker, as when its parts move apart on the metal or one of them desorbs."]}}}, "SiO₂": {"whole_molecule": {"held_by": "2 bonds between its Hf and the face's O and 2 hydrogen bonds between its Cl and the face's H", "shortest_distances_Å": {"its Hf to the face's O": 2.32, "its Cl to the face's H": 2.36}, "its_most_stretched_bond": "Hf–Cl, by 6%", "bader_charge_of_the_bound_molecule_e": -0.04, "binding_energy_eV": {"r²SCAN+rVV10": -1.32, "rev-vdW-DF2": -1.03, "optB88-vdW": -1.28, "HSE06-D3(BJ)": -1.36, "ωB97M-V": -1.44, "spread": "0.41 eV (31%)"}, "vibrations": "calculated", "desorption": {"log10_prefactor_per_second_at_250_C": 17.4, "log10_rate_constant_per_second": {"r²SCAN+rVV10": [3.0, 5.7, 7.6], "rev-vdW-DF2": [6.4, 8.5, 9.9], "optB88-vdW": [3.5, 6.2, 8.0], "HSE06-D3(BJ)": [2.5, 5.4, 7.3], "ωB97M-V": [1.6, 4.6, 6.7], "spread": [4.8, 3.9, 3.2]}}}, "fastest_reaction_by_r²SCAN+rVV10_at_250_C": {"equation": "O–H* + HfCl₄ → O–HfCl₃* + HCl", "sort": "exchange of its Cl with the face's O–H", "lengths_at_its_top_Å": {"O–H, parting": 1.39, "H–Cl, forming": 1.43, "Hf–O, forming": 2.1}, "reaction_energy_with_the_by_product_in_the_gas_eV": {"r²SCAN+rVV10": -0.56, "rev-vdW-DF2": -0.43, "optB88-vdW": -0.59, "HSE06-D3(BJ)": -0.66, "ωB97M-V": -0.67, "spread": "0.24 eV (43%)"}, "desorption_barrier_of_the_by_product_eV": {"r²SCAN+rVV10": 0.5, "rev-vdW-DF2": 0.4, "optB88-vdW": 0.49, "HSE06-D3(BJ)": 0.43, "ωB97M-V": 0.49, "spread": "0.10 eV (20%)"}, "vibrations": "calculated", "log10_prefactor_per_second_at_250_C": 12.5}}}, "inhibitor_on_the_clean_surfaces": {"Cu(111)": {"cell": "0.88 nm², 64 atoms before the gas, 4×4 k-points and 510 eV", "whole_molecule": {"held_by": "2 bonds between its N and the face's Cu", "shortest_distances_Å": {"its N to the face's Cu": 2.09}, "bader_charge_of_the_bound_molecule_e": -0.05, "binding_energy_eV": {"r²SCAN+rVV10": -1.11, "rev-vdW-DF2": -0.79, "optB88-vdW": -0.88, "spread": "0.32 eV (29%)"}, "vibrations": "calculated", "desorption": {"log10_prefactor_per_second_at_250_C": 17.4, "log10_rate_constant_per_second": {"r²SCAN+rVV10": [5.4, 7.7, 9.2], "rev-vdW-DF2": [9.1, 10.7, 11.8], "optB88-vdW": [8.2, 10.0, 11.1], "spread": [3.7, 3.0, 2.6]}}}, "fastest_reaction_by_r²SCAN+rVV10_at_250_C": {"equation": "benzotriazole → C₆H₄N₃* + H*, by N–H scission", "doubts": ["Some of these results are doubtful; see the notes after them."], "sort": "scission of its N–H bond", "lengths_at_its_top_Å": {"N–H, parting": 1.43}, "bader_charge_of_the_gas's_atoms_at_its_end_e": -0.9, "reaction_energy_eV": {"r²SCAN+rVV10": -1.35, "rev-vdW-DF2": -0.89, "optB88-vdW": -0.95, "spread": "0.46 eV (34%)"}, "vibrations": "calculated", "log10_prefactor_per_second_at_250_C": 13.1, "notes_on_the_results": {"doubts": ["By r²SCAN+rVV10 at 250 °C its H could return within a second, so its rate holds only if that H is carried off."]}}, "other_reactions": [{"equation": "benzotriazole → C₆H₅N₃*, with its ring open", "r²SCAN+rVV10": {"reaction_energy_eV": -0.84}, "notes_on_the_results": {"doubts": ["At 250 °C its product mostly falls back."]}}, {"equation": "benzotriazole → C₆H₄N₃* + H*, by C–H scission", "r²SCAN+rVV10": {"reaction_energy_eV": -0.78}}]}, "SiO₂": {"whole_molecule": {"held_by": "2 hydrogen bonds between its N and the face's H", "shortest_distances_Å": {"its N to the face's H": 1.7}, "bader_charge_of_the_bound_molecule_e": 0.1, "binding_energy_eV": {"r²SCAN+rVV10": -1.44, "rev-vdW-DF2": -1.39, "optB88-vdW": -1.66, "HSE06-D3(BJ)": -1.55, "ωB97M-V": -1.43, "spread": "0.27 eV (19%)"}, "vibrations": "calculated", "desorption": {"log10_prefactor_per_second_at_250_C": 18.7, "log10_rate_constant_per_second": {"r²SCAN+rVV10": [2.7, 5.8, 7.9], "rev-vdW-DF2": [3.4, 6.4, 8.3], "optB88-vdW": [0.2, 3.7, 6.1], "HSE06-D3(BJ)": [1.4, 4.8, 7.0], "ωB97M-V": [2.9, 5.9, 8.0], "spread": [3.2, 2.7, 2.2]}}}, "fastest_reaction_by_r²SCAN+rVV10_at_250_C": {"equation": "OH* + benzotriazole → C₆H₄N₃* + H₂O", "sort": "condensation of its N–H with the face's O–H group", "lengths_at_its_top_Å": {"N–H, parting": 1.22, "Si–O, parting": 1.82, "H–O, forming": 1.28, "Si–N, forming": 1.91}, "reaction_energy_with_the_by_product_in_the_gas_eV": {"r²SCAN+rVV10": 0.19, "rev-vdW-DF2": 0.13, "optB88-vdW": -0.02, "HSE06-D3(BJ)": 0.1, "ωB97M-V": 0.19, "spread": "0.21 eV (111%)"}, "desorption_barrier_of_the_by_product_eV": {"r²SCAN+rVV10": 0.6, "rev-vdW-DF2": 0.55, "optB88-vdW": 0.6, "HSE06-D3(BJ)": 0.57, "ωB97M-V": 0.56, "spread": "0.05 eV (8%)"}, "vibrations": "calculated", "log10_prefactor_per_second_at_250_C": 12.7}, "other_reactions": [{"equation": "benzotriazole → C₆H₄N₃* + H*, by N–H scission, opening one of the face's Si–O bonds", "r²SCAN+rVV10": {"reaction_energy_eV": -0.47}, "notes_on_the_results": {"doubts": ["At 250 °C its product mostly falls back."]}}]}}, "inhibitor_layers": {"Cu(111)": {"form": "a layer of C₆H₄N₃ from benzotriazole, held by N–Cu bonds (benzotriazole → C₆H₄N₃* + ½ H₂)", "molecules_in_the_cell": 7, "molecules_per_nm2": 4.7, "height_Å": 6.9, "bonds_to_the_face": {"N–Cu": {"for_each_molecule": 2.4, "mean_Å": 2.02}}, "share_of_the_face_hidden_from_above": 0.97, "widest_opening_from_above_Å": 0.7, "widest_opening_with_one_missing_Å": 2.1, "energy_of_adding_the_first_eV": {"r²SCAN+rVV10": -1.03, "rev-vdW-DF2": -0.71, "optB88-vdW": -0.81, "spread": "0.32 eV (31%)"}, "loss_by_H₂O": {"equation": "C₆H₄N₃* + H₂O → benzotriazole + OH*", "doubts": ["Some of these results are doubtful; see the notes after them."], "note": "In r²SCAN+rVV10 its top is crossed far faster than this, and the rate is set by the escape of what leaves.", "reaction_energy_with_the_by_product_adsorbed_eV": {"r²SCAN+rVV10": -0.49, "rev-vdW-DF2": -0.32, "optB88-vdW": -0.36, "spread": "0.17 eV (35%)"}, "reaction_energy_with_the_by_product_in_the_gas_eV": {"r²SCAN+rVV10": 0.84, "rev-vdW-DF2": 0.78, "optB88-vdW": 1.0, "spread": "0.22 eV (26%)"}, "vibrations": "calculated", "log10_rate_per_molecule_per_second": {"r²SCAN+rVV10": [-2.0, -0.2, 1.0], "rev-vdW-DF2": [-1.4, 0.4, 1.5], "optB88-vdW": [-4.0, -1.7, -0.3], "spread": [2.6, 2.1, 1.8]}, "notes_on_the_results": {"doubts": ["This is of H₂O's binding. The face has rearranged under the bound molecule, in that 1 of its Cu–N bonds parted. The binding includes that, and no barrier to it was searched for."]}}}, "SiO₂": {"form": "a layer of C₆H₄N₃ from benzotriazole, held by N–Si bonds, in place of some of the face's OH (benzotriazole + OH* → C₆H₄N₃* + H₂O)", "molecules_in_the_cell": 3, "molecules_per_nm2": 2.1, "height_Å": 3.6, "bonds_to_the_face": {"N–Si": {"for_each_molecule": 1.0, "mean_Å": 1.79}}, "hydrogen_bonds": {"the face's O–H to its N": {"for_each_molecule": 1.0, "mean_Å": 1.79}}, "share_of_the_face_hidden_from_above": 0.64, "widest_opening_from_above_Å": 4.7, "widest_opening_with_one_missing_Å": 5.4, "face's_protons_left_in_the_cell": {"O–H": 3}, "energy_of_adding_the_first_eV": {"r²SCAN+rVV10": 0.12, "rev-vdW-DF2": 0.11, "optB88-vdW": -0.05, "HSE06-D3(BJ)": 0.04, "ωB97M-V": 0.16, "spread": "0.21 eV (175%)"}, "loss_by_heat": {"equation": "C₆H₄N₃* + H* → benzotriazole", "doubts": ["Some of these results are doubtful; see the notes after them."], "note": "In r²SCAN+rVV10 its top is crossed far faster than this, and the rate is set by the escape of what leaves.", "reaction_energy_with_the_by_product_adsorbed_eV": {"r²SCAN+rVV10": 1.84, "rev-vdW-DF2": 1.77, "optB88-vdW": 1.77, "HSE06-D3(BJ)": 1.94, "ωB97M-V": 1.64, "spread": "0.30 eV (16%)"}, "reaction_energy_with_the_by_product_in_the_gas_eV": {"r²SCAN+rVV10": 2.76, "rev-vdW-DF2": 2.63, "optB88-vdW": 2.88, "HSE06-D3(BJ)": 2.94, "ωB97M-V": 2.63, "spread": "0.31 eV (11%)"}, "vibrations": "calculated", "log10_rate_per_molecule_per_second": {"r²SCAN+rVV10": [-13.6, -7.5, -3.4], "rev-vdW-DF2": [-12.1, -6.3, -2.4], "optB88-vdW": [-15.0, -8.6, -4.4], "HSE06-D3(BJ)": [-15.7, -9.3, -4.9], "ωB97M-V": [-12.1, -6.3, -2.4], "spread": [3.6, 3.0, 2.5]}, "notes_on_the_results": {"doubts": ["One of its bonds parts where no saddle was located, so its saddle is that of another stage.", "The layer is crowded, in that its weakest molecule gains 0.4 eV less than a lone one in r²SCAN+rVV10. Any one molecule's loss can relieve that, so a fast loss may only thin the layer."]}}, "loss_by_H₂O": {"equation": "C₆H₄N₃* + H₂O → benzotriazole + OH*", "doubts": ["Some of these results are doubtful; see the notes after them."], "reaction_energy_with_the_by_product_in_the_gas_eV": {"r²SCAN+rVV10": -0.25, "rev-vdW-DF2": -0.22, "optB88-vdW": -0.03, "HSE06-D3(BJ)": -0.17, "ωB97M-V": -0.21, "spread": "0.22 eV (88%)"}, "vibrations": "calculated", "log10_rate_per_molecule_per_second": {"r²SCAN+rVV10": [2.3, 2.2, 2.1], "rev-vdW-DF2": [1.4, 1.4, 1.4], "optB88-vdW": [1.1, 1.2, 1.3], "HSE06-D3(BJ)": [0.9, 1.0, 1.1], "ωB97M-V": [0.6, 0.8, 0.9], "spread": [1.7, 1.4, 1.2]}, "notes_on_the_results": {"doubts": ["A stretch of its way has no located saddle, and a higher one may lie there.", "The layer is crowded, in that its weakest molecule gains 0.4 eV less than a lone one in r²SCAN+rVV10. Any one molecule's loss can relieve that, so a fast loss may only thin the layer."]}}, "notes_on_the_results": {"doubts": ["At 200 °C, with the inhibitor at 100 Pa and what it gives off at 0.1 Pa, this layer's free energy is about 0.7 eV a cell above that of the clean face, by r²SCAN+rVV10 and a lone molecule's thermal terms. So it would fill only with more of the inhibitor, or less of that gas."]}}}, "precursor_on_a_full_layer": {"Cu(111)": {"cell": "1.48 nm², with 199 atoms in the slab and its layer, 2×2 k-points and a cutoff of 510 eV", "not_searched": ["The products of an attack at the N that anchors the inhibitor, with a ligand going to the face's Cu didn't keep their bonds as DFT relaxed them."], "whole_molecule": {"held_by": "no bond or hydrogen bond, going by distances", "shortest_distances_Å": {"its Hf to an inhibitor's H": 3.4}, "height_of_its_Hf_above_the_undisturbed_layer's_highest_heavy_atom_Å": 3.3, "bader_charge_of_the_bound_molecule_e": 0.01, "binding_energy_eV": {"r²SCAN+rVV10": -0.34, "rev-vdW-DF2": -0.28, "optB88-vdW": -0.44, "spread": "0.16 eV (47%)"}, "vibrations": "estimated", "desorption": {"log10_rate_constant_per_second": {"r²SCAN+rVV10": ["at once", "at once", "at once"], "rev-vdW-DF2": ["at once", "at once", "at once"], "optB88-vdW": [12.6, "at once", "at once"]}}}}, "SiO₂": {"note": "These take the layer as given, though r²SCAN+rVV10 doesn't show it to stay at 150 °C.", "whole_molecule": {"held_by": "bonding of its Hf to the face's O", "shortest_distances_Å": {"its Hf to the face's O": 2.29}, "height_of_its_Hf_above_the_undisturbed_layer's_highest_heavy_atom_Å": -0.9, "bader_charge_of_the_bound_molecule_e": -0.05, "binding_energy_eV": {"r²SCAN+rVV10": -1.13, "rev-vdW-DF2": -0.91, "optB88-vdW": -1.17, "HSE06-D3(BJ)": -1.18, "ωB97M-V": -1.22, "spread": "0.31 eV (27%)"}, "vibrations": "estimated", "desorption": {"log10_prefactor_per_second_at_250_C": 17.3, "log10_rate_constant_per_second": {"r²SCAN+rVV10": [3.7, 6.3, 8.1], "rev-vdW-DF2": [6.4, 8.5, 9.9], "optB88-vdW": [3.2, 5.9, 7.7], "HSE06-D3(BJ)": [3.1, 5.9, 7.7], "ωB97M-V": [2.7, 5.5, 7.4], "spread": [3.7, 3.0, 2.5]}}}, "fastest_reaction_by_r²SCAN+rVV10_at_250_C": {"equation": "O–H* + HfCl₄ → O–HfCl₃* + HCl", "sort": "exchange of its Cl with the face's O–H", "lengths_at_its_top_Å": {"O–H, parting": 1.27, "H–Cl, forming": 1.5, "Hf–O, forming": 2.03}, "reaction_energy_with_the_by_product_in_the_gas_eV": {"r²SCAN+rVV10": -0.11, "rev-vdW-DF2": 0.0, "optB88-vdW": -0.18, "HSE06-D3(BJ)": -0.24, "ωB97M-V": -0.27, "spread": "0.27 eV (245%)"}, "desorption_barrier_of_the_by_product_eV": {"r²SCAN+rVV10": 0.21, "rev-vdW-DF2": 0.14, "optB88-vdW": 0.21, "HSE06-D3(BJ)": 0.15, "ωB97M-V": 0.13, "spread": "0.08 eV (38%)"}, "vibrations": "calculated and from the clean face and estimated", "log10_prefactor_per_second_at_250_C": 13.1}, "other_reactions": [{"equation": "[C₆H₄N₃]* + HfCl₄ → Cl* + [C₆H₄N₃]HfCl₃, where the inhibitor's group is in square brackets", "doubts": ["Some of these results are doubtful; see the notes after them."], "r²SCAN+rVV10": {"reaction_energy_with_the_by_product_in_the_gas_eV": 0.57}, "notes_on_the_results": {"doubts": ["Its saddle wasn't followed down to the reactants and the products."]}}]}}, "precursor_on_a_layer_with_one_molecule_missing": {"Cu(111)": {"cell": "1.48 nm², with 186 atoms in the slab and its layer, 2×2 k-points and a cutoff of 510 eV", "doubts": ["Some of these results are doubtful; see the notes after them."], "not_searched": ["The products of an attack at the N that anchors the inhibitor, with a ligand going to the face's Cu didn't keep their bonds as DFT relaxed them."], "whole_molecule": {"held_by": "bonding of its Hf to an inhibitor's N and bonding of its Cl to the face's Cu", "shortest_distances_Å": {"its Cl to the face's Cu": 2.54, "its Hf to an inhibitor's N": 2.25}, "height_of_its_Hf_above_the_undisturbed_layer's_highest_heavy_atom_Å": -2.2, "bader_charge_of_the_bound_molecule_e": -0.06, "binding_energy_eV": {"r²SCAN+rVV10": -1.59, "rev-vdW-DF2": -1.07, "optB88-vdW": -1.32, "spread": "0.52 eV (33%)"}, "vibrations": "estimated", "desorption": {"log10_prefactor_per_second_at_250_C": 16.8, "log10_rate_constant_per_second": {"r²SCAN+rVV10": [-1.4, 2.1, 4.5], "rev-vdW-DF2": [4.8, 7.1, 8.7], "optB88-vdW": [1.9, 4.8, 6.7], "spread": [6.2, 5.0, 4.2]}}}, "fastest_reaction_by_r²SCAN+rVV10_at_250_C": {"equation": "HfCl₄ → HfCl₃* + Cl*", "doubts": ["Some of these results are doubtful; see the notes after them."], "sort": "scission of its Hf–Cl bond", "lengths_at_its_top_Å": {"Hf–Cl, parting": 3.44}, "reaction_energy_eV": {"r²SCAN+rVV10": -0.4, "rev-vdW-DF2": -0.01, "optB88-vdW": -0.27, "spread": "0.39 eV (98%)"}, "vibrations": "from the clean face and estimated", "log10_prefactor_per_second_at_250_C": 13.1, "notes_on_the_results": {"doubts": ["By r²SCAN+rVV10 at 250 °C its product mostly falls back, so its rate rests on the assumed further step, and would be higher if that is quicker, as when its parts move apart on the metal or one of them desorbs.", "The search moved inhibitors by up to 2.5 Å across the face, and the energies include that. No barrier to those moves was calculated, so the layer may block more than this shows."]}}, "notes_on_the_results": {"doubts": ["The search moved inhibitors by up to 3.2 Å across the face, and the energies include that. No barrier to those moves was calculated, so the layer may block more than this shows."]}}, "SiO₂": {"note": "These take the layer as given, though r²SCAN+rVV10 doesn't show it to stay at 150 °C.", "whole_molecule": {"held_by": "bonding of its Hf to the face's O, bonding of its Hf to an inhibitor's N and hydrogen bonding of its Cl to the face's H", "shortest_distances_Å": {"its Cl to the face's H": 2.26, "its Hf to an inhibitor's N": 2.56, "its Hf to the face's O": 2.27}, "height_of_its_Hf_above_the_undisturbed_layer's_highest_heavy_atom_Å": -0.3, "bader_charge_of_the_bound_molecule_e": -0.07, "binding_energy_eV": {"r²SCAN+rVV10": -1.45, "rev-vdW-DF2": -1.15, "optB88-vdW": -1.38, "HSE06-D3(BJ)": -1.42, "ωB97M-V": -1.56, "spread": "0.41 eV (28%)"}, "vibrations": "estimated", "desorption": {"log10_prefactor_per_second_at_250_C": 17.1, "log10_rate_constant_per_second": {"r²SCAN+rVV10": [0.0, 3.3, 5.5], "rev-vdW-DF2": [3.5, 6.1, 7.9], "optB88-vdW": [0.8, 3.9, 6.0], "HSE06-D3(BJ)": [0.3, 3.5, 5.7], "ωB97M-V": [-1.3, 2.2, 4.6], "spread": [4.8, 3.9, 3.3]}}}, "fastest_reaction_by_r²SCAN+rVV10_at_250_C": {"equation": "O–H* + HfCl₄ → O–HfCl₃* + HCl", "sort": "exchange of its Cl with the face's O–H", "lengths_at_its_top_Å": {"O–H, parting": 1.49, "H–Cl, forming": 1.38, "Hf–O, forming": 2.04}, "reaction_energy_with_the_by_product_in_the_gas_eV": {"r²SCAN+rVV10": -0.45, "rev-vdW-DF2": -0.32, "optB88-vdW": -0.51, "HSE06-D3(BJ)": -0.49, "ωB97M-V": -0.62, "spread": "0.30 eV (67%)"}, "desorption_barrier_of_the_by_product_eV": "The products lie under 0.1 eV higher apart than where the path ended, which may be a strained state.", "vibrations": "calculated and from the clean face and estimated", "log10_prefactor_per_second_at_250_C": 13.1, "notes_on_the_results": {"doubts": ["The search met a form of the layer that lies 0.20 eV below the one that it was given, and its energies count from that."]}}, "other_reactions": [{"equation": "[C₆H₄N₃]* + HfCl₄ → Cl* + [C₆H₄N₃]HfCl₃, where the inhibitor's group is in square brackets", "doubts": ["Some of these results are doubtful; see the notes after them."], "r²SCAN+rVV10": {"reaction_energy_with_the_by_product_in_the_gas_eV": 0.69}, "notes_on_the_results": {"doubts": ["Its saddle wasn't followed down to the reactants and the products.", "The search met a form of the layer that lies 0.20 eV below the one that it was given, and its energies count from that."]}}], "notes_on_the_results": {"doubts": ["The search met a form of the layer that lies 0.20 eV below the one that it was given, and its energies count from that."]}}}, "comparison": {"about": "These are calculated steps on ideal slabs, and no forecast of whether or where a film grows, even where the methods agree. A rule that we built on such steps called 22 of 50 published cases of selective deposition rightly (44%), where always saying “no selectivity” gets 25. What follows comes from the same states as the rates above. The precursor's uptake is how often an empty site gains it for at least a second. Where the bound molecule stays that long, every collision is assumed to count, less any that a calculated saddle before that state turns back. Otherwise it's the collisions times the chance of its likeliest reaction that leaves its central atom there. It has a range where a product can fall back or carry that atom off, or where the whole molecule, if it ignored its neighbours, would fill most sites but leaves within a second, as the further step that uses that state up takes a second or no time. Where r²SCAN+rVV10 has a by-product leave within that second, its calculated exit is the further step, and gives no range. By our own criterion the inhibitor stays where a lone molecule takes the layer's form within 100 s at 100 Pa, and then can't return to the gas within a second. A form that loses an H to a metal, or an acidic one to a bare metallic nitride's N or a metal's adsorbed O (whose hop to the metal is assumed), stays instead unless it's over 0.2 eV uphill in free energy, with that H adsorbed or gone as H₂ at 0.1 Pa, and always where we lack the H's energy. The layer is then taken to be complete, unless heat removes one of its molecules, or takes one over the top of a scission on a metal (other than a β hydrogen's), within a second, which may only thin it, and the precursor then has no rate. Nor has it where a form that wouldn't last crosses such a top, or loses one of two fragments other than H, sooner than it returns to the gas. Otherwise, where no form stays the surface is taken to be clean, though a few molecules may still break there, and where only another form does, whose layer wasn't calculated, the precursor has no rate. A layer is full by our own cut-off on what a further molecule gains, and a missing molecule's site is as it was before the inhibitor came. Further bonds, cross-links and reactions of a molecule's leftover ligands are left out, and only a few sorts of loss were searched. A form that has given off a by-product is assumed not to return, though on a hydroxylated oxide it might, by taking a neighbouring OH's proton.", "the_inhibitor's_fate": {"Cu(111)": {"note": "These leave out its decomposition, which has no calculated rate.", "r²SCAN+rVV10": ["stays unless it decomposes", "stays unless it decomposes", "stays unless it decomposes"], "rev-vdW-DF2": ["stays unless it decomposes", "stays unless it decomposes", "stays unless it decomposes"], "optB88-vdW": ["stays unless it decomposes", "stays unless it decomposes", "stays unless it decomposes"]}, "SiO₂": {"r²SCAN+rVV10": ["reacts too slowly to stay", "stays only if its by-product can't return", "stays only if its by-product can't return"], "rev-vdW-DF2": ["stays only if its by-product can't return", "stays only if its by-product can't return", "stays only if its by-product can't return"], "optB88-vdW": ["reacts too slowly to stay", "stays but may not fill its layer", "stays but may not fill its layer"], "HSE06-D3(BJ)": ["reacts too slowly to stay", "stays but may not fill its layer", "stays but may not fill its layer"], "ωB97M-V": ["reacts too slowly to stay", "stays only if its by-product can't return", "stays only if its by-product can't return"]}}, "log10_of_the_precursor's_uptake_on_Cu(111)_over_that_on_SiO₂": {"without the inhibitor": {"r²SCAN+rVV10": ["-3.0 to 0.0", "-5.5 to 0.0", "-7.1 to 0.0"], "rev-vdW-DF2": ["-8.7 to 0.1", "-9.8 to 0.4", "-10.1 to 0.9"], "optB88-vdW": ["-8.1 to 0.0", "-9.6 to 0.0", "-10.5 to 0.0"], "spread": [5.7, 4.3, 3.4]}}, "at_250_C": {"the inhibitor": "By r²SCAN+rVV10, on Cu(111) the inhibitor stays unless it decomposes, and on SiO₂ it stays only if its by-product can't return. On Cu(111) the layer's form lasts only if the H that it loses is carried off. On Cu(111) H₂O removes a better-held molecule of the layer in about 10^0 s (C₆H₄N₃* + H₂O → benzotriazole + OH*, +0.8 eV). What that leaves can differ from the calculated gap. On Cu(111) no rate is given for the layer's loss by heat. On SiO₂ H₂O removes a better-held molecule of the layer in very roughly 10^-2 s (C₆H₄N₃* + H₂O → benzotriazole + OH*, -0.3 eV), which may only thin it, as it's crowded. What that leaves can differ from the calculated gap. On SiO₂ the full layer's free energy is about 0.7 eV a cell above that of the clean face, with its by-product at 0.1 Pa, so it may not fill.", "without the inhibitor": "By r²SCAN+rVV10, on Cu(111) the precursor is taken up by reacting (HfCl₄ → HfCl₃* + Cl*), at about 10^-1 s⁻¹, or at about 10^4 s⁻¹ if that product, which can fall back, is used up at once. On SiO₂ the precursor is taken up by reacting (O–H* + HfCl₄ → O–HfCl₃* + HCl), at about 10^4 s⁻¹. Its calculated uptake is left undecided between the two by all 3 methods."}}, "run_times": {"about": "Measured hours of all the calculations that this pair draws on, most of which other records share. A card is a GPU.", "programs": ["dft", "dft", "PET-MAD-S 1.6.0", "dft-python", "simple-dftd3 1.7"], "r²SCAN+rVV10": {"core_hours": 1028.37}, "rev-vdW-DF2": {"core_hours": 156.94}, "optB88-vdW": {"core_hours": 180.3}, "HSE06-D3(BJ)": {"core_hours": 0.58, "card_hours": 0.22}, "ωB97M-V": {"core_hours": 1.82, "card_hours": 0.46}, "searches, and other runs": {"core_hours": 823.53, "card_hours": 0.29}}}